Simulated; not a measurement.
{"formula": "Nb2Cr4Si5", "space_group": "Ibam", "property": "phonon spectrum", "method": {"name": "harmonic phonons by finite displacements in r²SCAN", "program": "Our DFT code for the forces and phonopy 4.13 for the interpolation, with our own scripts for the force constants and sums", "known_error": "In our tests of r²SCAN, 11 of 136 crystals with a measured structure had an imaginary mode, and in 7 crystals whose lowest mode was at 20i to 73i cm⁻¹, VASP's lay within 9 cm⁻¹ of it."}, "notes": ["The force constants are from frozen waves at 8 distinct wavevectors, on a superlattice that is at least 9 Å across. One 10.5 Å across wasn't run, since it might have passed our limits on one calculation's memory, time or number of runs.", "The k-mesh stands for a supercell 36 Å across, and not the 48 or more that we aim at in a metal, to keep within our limits on one calculation's memory and time.", "Its magnetic state has less symmetry than its space group, as has any distortion that comes with it, which can split modes, and where it makes two kinds of one named point, the softer is listed.", "The electrons are smeared by 0.15 eV, which weakens any anomaly that comes from the Fermi surface.", "The zone's boundary is listed only where a wave doubles the cell.", "The k-points can move a metal's low modes far: in our tests a denser mesh raised one by half in one metal, and made a large imaginary one real in another.", "The dispersion's lines are in the reciprocal axes of the conventional cell, and run from Γ up to the wave that doubles the primitive cell. A point with * is interpolated, which is least sure for the lowest branches, and can make a real mode imaginary. On a superlattice under 10 Å across, a low mode with * can be off by half or more, as one was in our test of HfVGe. The moments make some equivalent directions unlike. Each line is only one of those, and its indices don't say which.", "A negative frequency is an imaginary one.", "Wavevectors q are in the reciprocal axes of the conventional cell. After ≡ comes the shortest equivalent one.", "The remaining notes are on the crystal's structure and ground state.", "r²SCAN can give a metal moments that are too large, or that the real one lacks, and can choose the wrong order."], "caution": "Some of these results are doubtful; see the notes after them.", "values": {"has_imaginary_modes": true, "most_imaginary_frequency_cm-1": -104, "most_imaginary_at": "q = (1/2, 0, 1/2)", "highest_frequency_cm-1": 517, "optical_frequencies_at_gamma_cm-1": [121, 137, 139, 146, 158, 162, 163, 172, 172, 175, 175, 178, 180, 183, 185, 186, 195, 199, 203, 209, 213, 214, 219, 222, 229, 236, 237, 238, 245, 255, 257, 262, 280, 281, 294, 295, 303, 303, 311, 329, 336, 337, 343, 349, 351, 355, 359, 361, 368, 374, 377, 385, 387, 389, 392, 408, 418, 424, 449, 458, 484, 503, 517], "frequencies_at_zone_boundary_cm-1": {"q = (1/2, 0, 1/2)": [-104, 125, 134, 136, 144, 152, 152, 157, 160, 171, 173, 175, 178, 178, 182, 185, 188, 192, 193, 197, 203, 203, 206, 206, 214, 215, 217, 217, 244, 245, 253, 254, 260, 262, 265, 266, 286, 287, 290, 292, 303, 305, 309, 310, 341, 348, 349, 355, 368, 370, 374, 378, 379, 379, 393, 400, 404, 407, 407, 410, 414, 421, 439, 450, 498, 508], "q = (0, 1/2, 1/2)": [41, 127, 128, 133, 141, 157, 160, 160, 166, 167, 169, 171, 178, 178, 183, 187, 188, 192, 196, 196, 201, 203, 204, 206, 213, 218, 221, 223, 229, 234, 248, 250, 255, 263, 278, 279, 286, 287, 295, 295, 302, 302, 308, 311, 342, 343, 359, 365, 367, 371, 371, 372, 380, 381, 394, 402, 402, 404, 405, 411, 420, 421, 442, 445, 502, 508], "q = (0, 0, 1) ≡ (0, 1, 0)": [79, 94, 97, 99, 118, 139, 141, 146, 155, 156, 159, 162, 168, 172, 182, 184, 188, 189, 191, 193, 202, 203, 207, 213, 215, 223, 225, 225, 229, 232, 239, 243, 246, 254, 256, 282, 282, 283, 294, 299, 301, 305, 329, 329, 341, 342, 342, 349, 350, 361, 367, 374, 374, 376, 394, 402, 405, 407, 417, 418, 422, 438, 450, 482, 502, 516], "q = (1/2, 1/2, 0)": [92, 101, 104, 112, 137, 138, 139, 145, 157, 164, 168, 170, 170, 173, 175, 178, 180, 189, 189, 192, 195, 198, 199, 204, 218, 223, 226, 231, 233, 236, 240, 247, 250, 257, 268, 276, 280, 282, 289, 295, 296, 311, 312, 335, 338, 341, 344, 350, 354, 362, 370, 372, 373, 376, 383, 388, 398, 412, 414, 416, 426, 441, 453, 484, 502, 516]}, "dispersion_cm-1": {"(ζ, 0, 0)": {"ζ = 0": [0, 0, 0, 121, 137, 139, 146, 158, 162, 163, 172, 172, 175, 175, 178, 180, 183, 185, 186, 195, 199, 203, 209, 213, 214, 219, 222, 229, 236, 237, 238, 245, 255, 257, 262, 280, 281, 294, 295, 303, 303, 311, 329, 336, 337, 343, 349, 351, 355, 359, 361, 368, 374, 377, 385, 387, 389, 392, 408, 418, 424, 449, 458, 484, 503, 517], "ζ = 1/2*": [88, 98, 113, 122, 125, 128, 140, 151, 154, 163, 164, 170, 173, 175, 176, 177, 185, 187, 188, 190, 195, 197, 203, 210, 216, 222, 224, 226, 233, 237, 237, 248, 251, 257, 273, 275, 280, 284, 288, 290, 297, 310, 313, 335, 338, 340, 343, 350, 358, 362, 365, 371, 376, 378, 389, 393, 398, 403, 413, 416, 426, 442, 454, 484, 502, 515], "ζ = 1": [79, 94, 97, 99, 118, 139, 141, 146, 155, 156, 159, 162, 168, 172, 182, 184, 188, 189, 191, 193, 202, 203, 207, 213, 215, 223, 225, 225, 229, 232, 239, 243, 246, 254, 256, 282, 282, 283, 294, 299, 301, 305, 329, 329, 341, 342, 342, 349, 350, 361, 367, 374, 374, 376, 394, 402, 405, 407, 417, 418, 422, 438, 450, 482, 502, 516]}, "(0, ζ, 0)": {"ζ = 0": [0, 0, 0, 121, 137, 139, 146, 158, 162, 163, 172, 172, 175, 175, 178, 180, 183, 185, 186, 195, 199, 203, 209, 213, 214, 219, 222, 229, 236, 237, 238, 245, 255, 257, 262, 280, 281, 294, 295, 303, 303, 311, 329, 336, 337, 343, 349, 351, 355, 359, 361, 368, 374, 377, 385, 387, 389, 392, 408, 418, 424, 449, 458, 484, 503, 517], "ζ = 1/2*": [45, 49, 76, 121, 127, 132, 139, 153, 158, 159, 165, 169, 172, 178, 181, 182, 186, 186, 193, 194, 198, 204, 207, 216, 217, 220, 224, 229, 229, 234, 239, 241, 251, 254, 258, 281, 286, 288, 292, 299, 305, 306, 329, 333, 339, 343, 344, 349, 354, 361, 364, 370, 374, 377, 390, 394, 396, 400, 413, 418, 421, 445, 455, 483, 503, 516], "ζ = 1": [79, 94, 97, 99, 118, 139, 141, 146, 155, 156, 159, 162, 168, 172, 182, 184, 188, 189, 191, 193, 202, 203, 207, 213, 215, 223, 225, 225, 229, 232, 239, 243, 246, 254, 256, 282, 282, 283, 294, 299, 301, 305, 329, 329, 341, 342, 342, 349, 350, 361, 367, 374, 374, 376, 394, 402, 405, 407, 417, 418, 422, 438, 450, 482, 502, 516]}, "(0, 0, ζ)": {"ζ = 0": [0, 0, 0, 121, 137, 139, 146, 158, 162, 163, 172, 172, 175, 175, 178, 180, 183, 185, 186, 195, 199, 203, 209, 213, 214, 219, 222, 229, 236, 237, 238, 245, 255, 257, 262, 280, 281, 294, 295, 303, 303, 311, 329, 336, 337, 343, 349, 351, 355, 359, 361, 368, 374, 377, 385, 387, 389, 392, 408, 418, 424, 449, 458, 484, 503, 517], "ζ = 1/2*": [72, 126, 130, 135, 144, 151, 154, 159, 164, 168, 170, 176, 178, 181, 183, 183, 186, 192, 196, 197, 198, 202, 203, 210, 212, 218, 222, 224, 230, 234, 245, 256, 257, 261, 270, 279, 286, 291, 297, 298, 299, 305, 307, 312, 340, 345, 359, 364, 367, 369, 372, 375, 379, 381, 393, 399, 401, 404, 408, 411, 417, 424, 444, 448, 504, 508], "ζ = 1": [79, 94, 97, 99, 118, 139, 141, 146, 155, 156, 159, 162, 168, 172, 182, 184, 188, 189, 191, 193, 202, 203, 207, 213, 215, 223, 225, 225, 229, 232, 239, 243, 246, 254, 256, 282, 282, 283, 294, 299, 301, 305, 329, 329, 341, 342, 342, 349, 350, 361, 367, 374, 374, 376, 394, 402, 405, 407, 417, 418, 422, 438, 450, 482, 502, 516]}}, "density_of_states": {"bin_width_cm-1": 40, "percent_of_modes": [0, 1, 3, 9, 19, 14, 8, 11, 8, 12, 8, 3, 3], "percent_imaginary": 0.2}, "mean_frequency_cm-1": null, "zero_point_energy_meV_per_atom": null, "vibrational_entropy_J_per_K_mol_atoms": null, "isochoric_heat_capacity_J_per_K_mol_atoms": null}, "structure": {"cell": {"a": 7.502, "b": 15.818, "c": 4.86}, "sites": [["Nb", "8j", 0.1211, 0.1423, 0], ["Cr", "8g", 0, 0.3085, 0.25], ["Cr", "8j", 0.2445, 0.4388, 0], ["Si", "4a", 0, 0, 0.25], ["Si", "8j", 0.0786, 0.564, 0], ["Si", "8j", 0.2065, 0.7876, 0]], "relaxed_in": "r²SCAN", "starting_structure": "a calculated one from the Materials Project"}, "ground_state": {"method": "r²SCAN", "program": "our DFT code", "energy_above_hull_meV_per_atom": 0, "magnetic_order": "antiferromagnetic"}, "notes_on_the_results": {"notes": ["The imaginary modes weren't calculated again with more k-points, although too few can make one where the bands are steep.", "There are imaginary modes at 2 of the 8 wavevectors that were calculated. The lowest calculated mode is 104i cm⁻¹ at q = (1/2, 0, 1/2). It has 62% of its kinetic energy on Cr and 36% on Si. Cr moves furthest. So in r²SCAN the crystal would distort at 0 K, but that functional can invent such a mode in a magnetic metal. In our test it gave a stable ferromagnet (hcp Co) a mode of about 250i cm⁻¹ in two codes, where PBEsol has a real one at 266 cm⁻¹.", "The sums over the modes don't count as values, since they need every mode to be real. With every imaginary mode, which is 0.2% of all, taken as a real one of the same size, the sums over the zone give a mean frequency of 273 cm⁻¹, a zero-point energy of 50.9 meV per atom, and at 298 K an entropy of 22.1 and a heat capacity of 21.3 J/(K·mol of atoms). The lowest gap in the spectrum runs from 484 to 498 cm⁻¹.", "The forces are those of its calculated antiferromagnetic order at 0 K.", "The remaining notes are on the crystal's structure and ground state.", "In its magnetic order, a distortion strains the crystal by up to 0.2% and shifts atoms by up to 0.04 Å, which is averaged out in the structure that is given."]}, "run_times": {"this_property": ["Our DFT code, r²SCAN single point, 298 runs (spin-polarised): from 57 s (22 atoms, 160 k-points) to 14 min (44 atoms, 80 k-points) on 16 vCPUs, summing to 28 h.", "phonopy, phonon spectrum and thermal properties from given force constants (22 atoms): 3 s on 4 vCPUs (AMD EPYC).", "phonopy, phonon density of states from given force constants (22 atoms): 2 s on 4 vCPUs (AMD EPYC).", "phonopy, phonon dispersion from given force constants (22 atoms): 2 s on 4 vCPUs (AMD EPYC).", "Together these used 454 vCPU-hours."]}}